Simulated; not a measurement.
{"material": "amorphous B₁O₁.₀₉N₀.₂₇ on Ge", "family": "amorphous insulators on silicon, germanium and other cubic channels", "design": {"channel": "Ge", "host": "B", "guest": null, "share": 0.2, "nitrogen": 0.2}, "what": "band alignment of amorphous B₁O₁.₀₉N₀.₂₇ and Ge(001), as the mean of 10 stacks", "method": "A stack is periodic, with two abrupt interfaces on Ge(001), and has no native oxide, interlayer, hydrogen or fixed charge. The insulator has just enough extra anions to take the electrons of the faces' cut bonds. The insulator was melted and quenched between the faces by the learned potential PET-MAD, with every mass set to 25 u, under restraints that keep the channel whole, its back bonds free of anions, the anions apart and the film unpolarised. Then r²SCAN relaxed it for up to about eight steps at one k-point, with the channel's inner planes held, and lined up the two sides by the potentials at their atoms. The insulator's edges are medians over 6 cells of the glass alone, which PET-MAD quenched and r²SCAN relaxed. They are from PBE0 with 1/ε∞ of exact exchange, in one snapshot of PET-MAD's zero-point and 300 K vibrations. The channel's edges are HSE06's at r²SCAN's lattice, with the valence edge raised as spin–orbit coupling raises r²SCAN's. The code is our DFT code, but for the channel's lattice and spin–orbit shift and the glass's ε∞, which are VASP's. The optical permittivity is from r²SCAN in VASP.", "check_against_measurements": {"summary": "This method failed its check, against internal photoemission from one group on 12 channels and photoemission from seven groups on silicon. Between channels, a change in the insulator's conduction edge over the channel's valence edge was 0.68 eV off (root mean square), where 0.5 was allowed and predicting no change gives 0.70. A change of insulator was 0.69 eV off for electrons, against 0.64, and 0.87 for holes, against 0.92. Without silica, both were about twice as far off as predicting no change. Against internal photoemission, the conduction edges of insulators other than silica lay 0.5 eV too low on silicon, on average, and 0.5 eV too high on germanium. Barriers for holes were 0.7 eV too high on average, and Al₂O₃'s and HfO₂'s on silicon 0.9 to 2.3 eV too high. Nine of the alloy channels weren't compared, SiGe among them. The channel's gap, which the barrier for electrons subtracts, is unchecked, as are the density, the permittivity and the bonds.", "properties": {}}, "caveats": ["The potential feels no long-range field, and it sets where the ions near the interface end up, and so the interface's dipole. Melting eight pairs again in r²SCAN moved their mean barriers by up to 0.7 eV, and the standard errors leave that out.", "A stack has a gap if r²SCAN gives it over 0.3 eV at its one k-point. The others are averaged in, and the mean is unsound if they are the majority.", "By our own rule, a cell is partly crystallised if its cations' strongest Bragg peak is over half a perfect crystal's. Glassy ones have 0.15 to 0.4 of it, and some lie between.", "The hybrid's gaps of these glasses can miss those of real films by about 2 eV either way. Silica's is 9.9 eV against a measured 8.9 (Afanas'ev and Stesmans, 2000)."], "percent_of_stacks_with_a_gap": 10.0, "channel_gap_ev": 0.618, "values": {"electron_barrier_ev": null, "hole_barrier_ev": null, "insulator_gap_ev": 8.368, "density_g_cm3": 1.68, "optical_permittivity": 2.234}, "standard_errors_of_sampling": {"electron_barrier_ev": 0.179, "hole_barrier_ev": 0.148, "insulator_gap_ev": 0.214, "density_g_cm3": 0.041, "optical_permittivity": 0.045}, "standard_deviation_between_stacks_ev": 0.318, "with_the_glass_edges_from": {"r2scan": {"electron_barrier_ev": null, "hole_barrier_ev": null}, "hse06": {"electron_barrier_ev": null, "hole_barrier_ev": null}, "dielectric_dependent_pbe0_at_rest": {"electron_barrier_ev": null, "hole_barrier_ev": null}}, "partly_crystallised_but_counted_with_the_rest": {"stacks": "0 of 10", "cells_of_the_glass": "0 of 6"}, "definitions": "The barrier for holes is the channel's valence edge less the insulator's, and that for electrons is the insulator's conduction edge less the channel's. By our own rule, the glass's valence edge passes over one filled level for every 20 anions, which in oxides usually puts it 0.2 to 0.7 eV under the highest, and with nitrogen can put it further. Its conduction edge passes over up to as many empty levels that are spread over fewer than ten atoms.", "notes_on_the_results": {"why_null": "Most of this design's stacks have no gap, so charge can cross their interfaces and pin the line-up. The mean barriers are left null, as are those of each stack with no gap."}, "run_times": ["r²SCAN and HSE06 on the channel's crystal in our DFT code (8 atoms): 44 s on 16 vCPUs (Intel Xeon).", "melt, quench and vibrations of the glass with PET-MAD, 6 runs (137 atoms): 1,628 to 3,449 s each on 4 vCPUs (AMD EPYC, Intel Xeon).", "r²SCAN relaxation of the glass in our DFT code, 6 runs (137 atoms): 357 to 791 s each on 16 vCPUs (AMD EPYC, Intel Xeon).", "levels of the glass in our DFT code, once with HSE06 and twice with dielectric-dependent PBE0, 6 runs (137 atoms): 206 to 301 s each on 16 vCPUs (AMD EPYC).", "melt and quench of the insulator on the channel with PET-MAD, 10 runs (268 atoms): 1,277 to 1,952 s each on 16 vCPUs (AMD EPYC).", "r²SCAN relaxation of the stack in our DFT code, 10 runs (268 atoms): 380 to 915 s each on 16 vCPUs (AMD EPYC, Intel Xeon)."]}